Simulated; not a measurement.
{"formula": "Cs2DyTmSe4", "space_group": "P2/m", "property": "electric field gradients and quadrupole couplings", "method": {"name": "r²SCAN+rVV10", "program": "our DFT code", "known_error": "In our tests on 74 crystals, 83 quadrupole couplings of various elements lay typically 10% from the measured ones, and within 25% four times in five, though small ones can be far off."}, "notes": ["The gradients are for atoms at rest. Vzz is the tensor's principal value of largest size. A coupling is the size of eQVzz/h, for the isotope's tabulated quadrupole moment Q (Stone, IAEA, INDC(NDS)-0833, 2021). A site's number counts its element's sites in the structure's order.", "Any hyperfine field from the 4f moments of Dy and Tm is left out.", "The remaining notes are on the crystal's structure and ground state.", "Dy and Tm are calculated as trivalent, with their 4f electrons held in the core, so those moments and levels are left out. Their PAW files are pslibrary's, regenerated with an added f projector that was set by agreement with VASP.", "Tm's empty 4f level may really lie below the conduction band, and narrow the gap.", "The gap in r²SCAN+rVV10 is usually too narrow, unless a real 4f level lies inside it."], "caution": "Some of these results are doubtful; see the notes after them.", "structure": {"cell": {"a": 7.231, "b": 4.175, "c": 8.647, "beta": 106.18}, "sites": [["Cs", "1a", 0, 0, 0], ["Cs", "1e", 0.5, 0.5, 0], ["Dy", "1f", 0, 0.5, 0.5], ["Tm", "1g", 0.5, 0, 0.5], ["Se", "2m", 0.2316, 0, 0.686], ["Se", "2n", 0.2746, 0.5, 0.3152]], "relaxed_in": "r²SCAN+rVV10", "starting_structure": "a calculated one from the Alexandria database"}, "values": {"sites": {"Cs1": {"Vzz_1e21_V_per_m2": -15.6, "asymmetry": 0.02, "Vzz_axis": "at 43° to its shortest bond (to Se)", "isotope": "133Cs", "quadrupole_coupling_size_MHz": 1.29, "highest_NQR_line_MHz": 0.276}, "Cs2": {"Vzz_1e21_V_per_m2": -16.1, "asymmetry": 0.02, "Vzz_axis": "at 42° to its shortest bond (to Se)", "isotope": "133Cs", "quadrupole_coupling_size_MHz": 1.33, "highest_NQR_line_MHz": 0.286}, "Dy": {"Vzz_1e21_V_per_m2": null}, "Tm": {"Vzz_1e21_V_per_m2": null}, "Se1": {"Vzz_1e21_V_per_m2": 0.81, "asymmetry": 0.26}, "Se2": {"Vzz_1e21_V_per_m2": -0.98, "asymmetry": 0.9}}}, "ground_state": {"method": "r²SCAN+rVV10", "program": "our DFT code", "energy_above_hull_meV_per_atom": 2, "magnetic_order_without_4f_moments": "none"}, "notes_on_the_results": {"notes": ["In 10²¹ V/m², Vzz comes out as +3.18 (asymmetry 0.17) at Dy and +2.83 (asymmetry 0.12) at Tm. That isn't given as a value, since the 4f electrons are frozen as a round shell, which leaves out their own gradient.", "Where the asymmetry is near 1, Vzz's sign and axis say little."]}, "run_times": {"this_property": ["Our DFT code, r²SCAN+rVV10 single point with electric field gradients (8 atoms, 144 k-points): 38 s on 4 vCPUs (Intel Xeon)."]}}